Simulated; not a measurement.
{"material": "amorphous Sb₄₂Ge₂₂Se₃₆", "family": "infrared chalcogenide glasses", "design": {"base": "Sb", "second": "Se", "second_percent": 36, "third": "Ge", "third_percent": 22, "fourth": null, "fourth_percent": 0}, "nominal_atomic_percent": {"Ge": 22.0, "Sb": 42.0, "Se": 36.0}, "method": "One cell of this glass, which learned potentials quenched from the melt and DFT then relaxed. One cell's values scatter about the glass's. The melts were cooled under a load, which was chosen to bring six trial glasses near their measured densities. So fast a quench leaves more disorder than a real glass has, and the composition may really crystallise or unmix. VASP then calculated the cells in r²SCAN+rVV10 at one k-point, without spin. A cell counts as relaxed if no force is over 0.15 eV/Å. A learned potential proposes how the ions follow a strain or a field, and directions in which it slides are pinned. That can leave one cell's modulus a fifth too high. The moduli are Voigt's averages, an upper bound. Neighbours are counted within 0.4 Å of the sum of their covalent radii but not across four-membered rings, and their means are over the atoms. The mean bond length averages each kind of bond's median. The formation energy is from the elements' crystals and molecules, whose runs had their own cutoff and k-meshes, with no correction. The electrons' responses are plain r²SCAN's. The spectrum is of independent electrons on a finer mesh, with the empty bands raised by HSE06's shift. Tauc's line is fitted where α is 100,000 to 400,000 per cm. The index is at 1550 nm, from that spectrum alone. The index leaves out the defects' absorption, below the Tauc gap or under 0.25 eV in r²SCAN. A nearly gapless cell's index can be a fifth from the others'.", "check_against_measurements": {"summary": "Against measurements on chalcogenide films and glasses, this method's mean error, and its root-mean-square error in a change, were: density 3% low and 4% (32 cases, and 1 with no value); Young's modulus 14% low and 20% (32 cases); index 7% high and 11% (18 cases); dielectric constant κ 4% high and 24% (8 cases, and 2 with no value); Tauc gap 22% low and 29% (27 cases). Over amorphous materials of all sorts, they were 1% high and 2% for 50 bond lengths, and 1% high and 13% for 53 coordination numbers. Between like materials the Tauc gap did no better than predicting no change. There were too few cases to judge dielectric constant κ. No formation energy or thermal conductivity was compared.", "properties": {"density": {"bar": "met", "least_change_taken_as_resolved": "10%"}, "Young's modulus": {"bar": "missed, with an error in a change of 20%, against a bar of 13% and 44% for predicting no change", "least_change_taken_as_resolved": "22%"}, "refractive index": {"bar": "missed, with an error in a change of 11%, against a bar of 3.5% and 22% for predicting no change", "least_change_taken_as_resolved": "13%"}, "mean bond length": {"bar": "missed, with an error in a change of 2.7% among films, against a bar of 2% and 22% for predicting no change", "least_change_taken_as_resolved": "4%"}, "mean coordination number": {"bar": "missed, with an error in a change of 13% (15% among films), against a bar of 10% and 69% for predicting no change", "least_change_taken_as_resolved": "17%"}}, "failed": {"Tauc gap, between like materials": "an error in a change of 29%, against a bar of 9% and 24% for predicting no change"}}, "atoms_in_the_cell": {"Ge": 22, "Sb": 42, "Se": 36}, "density_g_per_cm3": 5.431, "youngs_modulus_gpa": 28.43, "mean_coordination": 2.96, "mean_bond_length_angstrom": 2.653, "formation_energy_ev_per_atom": -0.049, "refractive_index": 4.497, "tauc_gap_ev": 0.32, "bulk_modulus_gpa": 22.442, "shear_modulus_gpa": 11.029, "hse06_gap_between_levels_at_gamma_ev": 0.595, "failures": ["It gave no response to a field. Its gap in r²SCAN is under 0.25 eV, which is too narrow for a finite field."], "structure_from_the_learned_potential": {"cubic_cell_side_angstrom": 14.224, "positions_angstrom": {"Ge": [[7.164, 11.654, 4.185], [4.89, 12.78, 6.587], [3.027, 8.726, 0.626], [10.023, 13.242, 2.642], [9.866, 8.25, 0.406], [4.512, 9.275, 4.936], [11.535, 8.756, 11.342], [2.215, 5.594, 11.418], [10.087, 2.859, 7.759], [3.645, 12.531, 11.007], [6.972, 0.334, 0.879], [7.74, 5.108, 7.055], [1.026, 3.809, 3.043], [6.24, 0.432, 12.746], [10.618, 13.567, 8.038], [7.934, 2.172, 2.24], [11.491, 3.085, 2.412], [1.357, 11.214, 1.927], [0.104, 11.347, 12.919], [3.236, 3.238, 0.034], [4.486, 5.805, 8.144], [4.161, 1.771, 12.466]], "Sb": [[9.826, 7.988, 5.588], [12.915, 9.211, 3.618], [11.939, 10.295, 6.153], [1.131, 11.674, 5.057], [0.625, 5.913, 1.482], [0.7, 5.236, 6.708], [6.611, 10.496, 12.19], [12.43, 10.856, 9.961], [7.159, 3.476, 13.049], [9.902, 1.43, 3.872], [13.828, 2.935, 10.069], [7.373, 0.199, 10.305], [6.861, 9.825, 2.116], [1.73, 11.14, 7.8], [12.887, 6.429, 4.523], [3.835, 8.956, 9.5], [3.256, 6.69, 2.334], [2.381, 4.308, 9.02], [0.937, 4.203, 13.321], [13.728, 0.028, 1.73], [13.168, 6.726, 12.008], [10.521, 5.626, 3.019], [11.523, 13.228, 12.29], [3.6, 1.712, 8.53], [2.308, 0.629, 10.889], [9.232, 2.17, 11.323], [8.496, 5.918, 11.681], [0.096, 13.438, 8.354], [13.827, 9.209, 8.024], [11.932, 5.148, 9.955], [12.417, 2.094, 0.008], [11.674, 0.834, 10.075], [6.073, 7.099, 9.896], [9.794, 11.115, 8.784], [8.919, 12.23, 11.298], [12.449, 13.234, 6.154], [5.175, 4.933, 0.81], [1.506, 1.031, 6.638], [13.479, 2.75, 7.193], [4.514, 1.119, 3.854], [5.583, 11.306, 9.557], [4.661, 6.117, 12.267]], "Se": [[0.67, 9.338, 0.313], [1.098, 7.58, 10.78], [1.226, 13.172, 14.194], [10.863, 9.942, 13.301], [6.049, 3.239, 3.241], [8.824, 0.723, 7.404], [11.612, 6.743, 0.913], [5.117, 3.461, 11.051], [8.275, 4.005, 9.143], [1.86, 10.963, 11.252], [13.393, 2.616, 3.924], [9.226, 3.958, 5.628], [6.3, 10.635, 6.236], [10.807, 4.682, 12.29], [1.238, 9.168, 4.247], [11.633, 6.629, 6.818], [9.671, 7.967, 10.162], [7.851, 7.315, 13.867], [5.537, 4.5, 6.451], [4.779, 14.05, 1.647], [4.232, 8.708, 12.777], [7.84, 7.482, 7.229], [11.991, 12.274, 1.668], [3.764, 10.69, 1.687], [5.002, 12.416, 13.1], [3.654, 7.834, 7.024], [3.538, 12.478, 4.522], [9.465, 9.429, 2.397], [8.297, 12.569, 1.047], [2.407, 4.35, 4.949], [9.507, 11.907, 4.624], [2.302, 2.06, 1.94], [10.119, 0.872, 13.641], [6.577, 13.966, 4.988], [6.236, 7.93, 3.77], [8.897, 3.82, 0.872]]}}, "structure_relaxed_by_dft": {"cubic_cell_side_angstrom": 14.296, "positions_angstrom": {"Ge": [[7.143, 11.821, 4.185], [4.726, 12.816, 6.496], [2.98, 8.693, 0.698], [10.098, 13.294, 2.569], [9.907, 8.265, 0.431], [4.447, 9.304, 4.852], [11.604, 8.74, 11.346], [2.352, 5.689, 11.609], [10.198, 2.805, 7.772], [3.585, 12.6, 11.07], [7.035, 0.344, 0.818], [7.699, 5.014, 7.167], [1.038, 3.77, 3.124], [6.214, 0.273, 12.794], [10.741, 13.578, 8.05], [8.076, 2.175, 2.15], [11.63, 3.199, 2.262], [1.38, 11.245, 1.989], [0.106, 11.439, 13.087], [3.308, 3.24, 0.1], [4.515, 5.846, 8.357], [4.209, 1.76, 12.589]], "Sb": [[9.711, 7.88, 5.423], [12.965, 9.17, 3.739], [11.947, 10.396, 6.187], [1.067, 11.611, 5.111], [0.601, 5.878, 1.535], [0.754, 5.334, 6.747], [6.547, 10.435, 11.907], [12.461, 10.877, 9.992], [7.206, 3.539, 13.15], [10.095, 1.409, 3.707], [13.91, 2.968, 10.101], [7.463, 0.2, 10.406], [6.888, 10.061, 2.014], [1.766, 11.24, 7.845], [12.801, 6.401, 4.74], [3.946, 9.061, 9.266], [3.214, 6.683, 2.41], [2.276, 4.324, 9.252], [1.005, 4.245, 13.475], [13.794, 0.071, 1.753], [13.286, 6.726, 11.977], [10.348, 5.621, 3.291], [11.747, 13.289, 12.201], [3.582, 1.786, 8.763], [2.265, 0.645, 11.092], [9.285, 2.18, 11.509], [8.484, 5.94, 11.702], [0.087, 13.536, 8.297], [13.894, 9.324, 8.007], [11.96, 5.158, 9.982], [12.651, 2.049, 14.152], [11.721, 0.849, 10.054], [6.293, 7.442, 9.729], [9.816, 11.158, 8.828], [8.98, 12.249, 11.4], [12.542, 13.286, 6.064], [5.158, 5.066, 0.805], [1.584, 1.144, 6.737], [13.583, 2.838, 7.194], [4.622, 1.234, 3.87], [5.509, 11.526, 9.43], [4.816, 6.259, 12.408]], "Se": [[0.637, 9.332, 0.408], [1.154, 7.56, 10.718], [1.302, 13.19, 0.134], [10.958, 9.893, 13.354], [6.246, 3.202, 3.308], [8.883, 0.685, 7.515], [11.537, 6.724, 1.154], [5.198, 3.429, 11.162], [8.495, 4.069, 9.242], [1.803, 11.026, 11.327], [13.449, 2.611, 3.975], [9.233, 3.96, 5.703], [6.216, 10.705, 6.164], [10.861, 4.831, 12.358], [1.212, 9.04, 4.406], [11.582, 6.82, 6.978], [9.795, 7.97, 10.072], [7.892, 7.399, 13.889], [5.475, 4.273, 6.798], [4.904, 14.105, 1.731], [4.023, 8.697, 12.872], [7.676, 7.405, 7.051], [12.06, 12.369, 1.556], [3.771, 10.679, 1.718], [5.022, 12.329, 13.111], [3.624, 7.704, 6.919], [3.363, 12.597, 4.42], [9.451, 9.543, 2.379], [8.411, 12.66, 0.941], [2.443, 4.349, 5.004], [9.502, 12.067, 4.608], [2.308, 2.026, 1.986], [10.347, 0.803, 13.702], [6.542, 14.048, 5.113], [6.234, 8.113, 3.627], [9.03, 3.911, 0.889]]}}, "run_times": ["melt and quench on a learned NEP in LAMMPS, and an anneal on PET-MAD-S 1.6, 6 runs (100 atoms): 1,089 to 1,386 s each on 4 vCPUs (AMD EPYC, Intel Xeon).", "r²SCAN+rVV10 relaxation in VASP, 6 runs (100 atoms): 462 to 1,206 s each on 16 vCPUs (AMD EPYC, Intel Xeon).", "r²SCAN response to a field in VASP (100 atoms): 6,659 s on 16 vCPUs (Intel Xeon).", "r²SCAN+rVV10 elastic constants in VASP, 6 runs (100 atoms): 709 to 1,329 s each on 16 vCPUs (AMD EPYC, Intel Xeon).", "HSE06 levels in VASP, 4 runs (100 atoms): 132 to 287 s each on 16 vCPUs (AMD EPYC, Intel Xeon).", "r²SCAN optical spectrum in VASP, 4 runs (100 atoms): 482 to 905 s each on 16 vCPUs (AMD EPYC, Intel Xeon).", "r²SCAN response to a field in VASP, with no result, 3 runs: 70 to 108 s each on 16 vCPUs (AMD EPYC)."]}